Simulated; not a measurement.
{"formula": "AuSe", "space_group": "C2/m", "property": "relaxed structure and ground state", "method": {"name": "LDA", "program": "dft", "in_general": "The crystal is relaxed with density functional theory in a plane-wave PAW code, using LDA, the local density approximation, with spin. DFT starts from a learned potential's guess (PET-MAD or PET-OMat) where that lies near the starting structure, and from the starting structure too where the guess goes far. A few collinear magnetic orders are tried wherever a moment survives, and the relaxation keeps the starting symmetry unless such an order lowers it. All this is at 0 K, for perfectly ordered crystals, without zero-point energy, spin–orbit coupling, a Hubbard U or long-range dispersion forces.", "caveats": ["Its PAW files were made for PBE, and in tests two programs' LDA formation energies typically differed by 0.01 eV per atom, and by 0.02 in oxides.", "Another known form has the same space group, so a measurement may be of that."]}, "structure": {"cell": {"a": 7.448, "b": 3.713, "c": 6.49, "beta": 110.49}, "sites": [["Au", "2a", 0, 0, 0], ["Au", "2d", 0, 0.5, 0.5], ["Se", "4i", 0.1772, 0, 0.7465]], "relaxed_in": "LDA", "starting_structure": "a measured one from the Crystallography Open Database", "before_relaxation": {"space_group": "C2/m", "cell": {"a": 8.355, "b": 3.663, "c": 6.262, "beta": 106.03}, "sites": [["Au", "2a", 0, 0, 0], ["Au", "2d", 0, 0.5, 0.5], ["Se", "4i", 0.162, 0, 0.732]]}}, "values": {"volume_Å3_per_atom": 21.01, "density_g_per_cm3": 10.9, "formation_energy_eV_per_atom": -0.041, "band_gap_eV": 0.0, "magnetic_order": "none"}, "measured": ["Measured at an unlisted temperature: a = 8.355 Å, b = 3.663 Å, c = 6.262 Å and β = 106.03° (Rabenau and Schulz, Journal of the Less Common Metals, 1976; COD 1510294). The relaxed volume is 8.7% smaller. In the measured cell, the relaxed fractional coordinates put every atom within 0.14 Å of its measured place."], "notes_on_the_results": {"notes": ["Relaxed AuSe: space group C2/m, 4 atoms in the primitive cell, 21.01 Å³ per atom, 10.90 g/cm³", "Neighbours: Au1 has 6 Se (2 at 2.44 and 4 at 3.03 Å, the nearest two 180° apart). Au2 has 6 Se (4 at 2.50 and 2 at 3.32 Å) [AuSe₄ square, angles 84 to 96°]. Se has 6 Au (3 at 2.44 to 2.50 and 3 at 3.03 to 3.32 Å). The shortest Au–Au distance is 3.71 Å.", "The strongest bonds, judged by their lengths, began as layers and now form a three-dimensional network. A bond that joins them, Au–Se, has shortened from 3.40 to 3.03 Å.", "Formation energy: −0.041 eV per atom, from fcc Au (space group Fm-3m) and trigonal Se (space group P3_121).", "Magnetism: no moments. No lower state came from starting with parallel spins.", "Band gap (LDA): none, so it is a metal. Its electrons could fill whole bands, but these overlap the next by at least 1.05 eV. The density of states at the Fermi level, averaged over about 0.1 eV, is 0.22 per eV per atom."]}, "run_times": {"this_calculation": ["LDA single point, 4 runs (4 atoms): from 4 s (98 k-points, spin-polarised) to 8 s (400 k-points, spin-polarised, light settings) on 4 vCPUs (AMD EPYC), summing to 22 s.", "LDA relaxation, 2 runs (4 atoms): 11 s (500 k-points, 7 steps) and 12 s (400 k-points, 10 steps) on 4 vCPUs (AMD EPYC).", "LDA relaxation (4 atoms, 2,700 k-points, 7 steps): 46 s on 16 vCPUs (AMD EPYC).", "LDA single point with band energies (4 atoms, 576 k-points, bands at 714 k-points): 18 s on 4 vCPUs (AMD EPYC).", "Together these used 16 vCPU-minutes."]}}